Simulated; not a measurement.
{"formula": "CaMn2PN", "space_group": "Cmcm", "property": "refractive index and optical absorption", "method": {"name": "r²SCAN by independent particles, moved to HSE06's gap, without excitons, local fields, phonons or spin–orbit coupling", "program": "dft", "known_error": "We have no test on magnets, and in our tests on 54 other crystals with direct gaps over 1.2 eV, it missed the refractive index measured below the gap by 3% on average."}, "notes": ["HSE06 can hold up moments and open a false gap in a compound that is really a metal, as many with one d electron or a mixed valence are.", "The onsets share the error of HSE06's gap. In our tests on 44 magnetic insulators of 3d metals, HSE06 missed the measured gap, mostly an edge of absorption, by 0.7 eV on average, and was usually too wide.", "Coordinates of k are in the reciprocal axes of the conventional cell.", "The remaining notes are on the crystal's structure and ground state.", "r²SCAN can choose the wrong magnetic order, or give one to a crystal that really has none."], "caution": "Some of these results are doubtful; see the notes after them.", "structure": {"cell": {"a": 3.675, "b": 11.211, "c": 7.044}, "sites": [["Ca", "4c", 0, 0.4636, 0.25], ["Mn", "8f", 0, 0.1632, 0.0525], ["P", "4c", 0, 0.7344, 0.25], ["N", "4a", 0, 0, 0]], "relaxed_in": "r²SCAN", "starting_structure": "a calculated one, made by putting other elements into a structure from the Materials Project or the Crystallography Open Database and relaxing it with the learned potential PET-OMat"}, "values": {"refractive_index_at_long_wavelengths": 3.65, "electronic_permittivity": 13.3, "refractive_index_at_589_nm": 4.61, "refractive_index_at_589_nm_by_polarisation": {"along a": 4.83, "along b": 4.61, "along c": 4.38}, "birefringence_at_long_wavelengths": 0.524, "birefringence_at_589_nm": 0.446, "abbe_number": null, "onset_of_direct_absorption_at_1_per_μm_eV": 1.36, "onset_above_band_gap_eV": 0.16, "onset_of_direct_absorption_at_10_per_μm_eV": 1.4, "direct_absorption_at_589_nm_per_μm": 9.4, "efficiency_of_an_ideal_solar_cell_0.5_μm_thick_by_direct_absorption_percent": 28.6}, "ground_state": {"method": "r²SCAN", "program": "dft", "energy_above_hull_meV_per_atom": 0, "magnetic_order": "antiferromagnetic"}, "notes_on_the_results": {"notes": ["Every transition is moved up by 1.06 eV, which makes the least direct gap 1.36 eV, as in HSE06. The band gap in HSE06 is 1.21 eV, and without phonons nothing is absorbed between the two.", "The transition across r²SCAN's least direct gap, at a point near k = (0, 0.33, 0), is weak: its Kane energy 2|p|²/m is 0.34 eV, as a mean over polarisations (0.00 along a, 0.04 along b and 0.97 along c). No transition at that point up to 3.0 eV higher has a mean Kane energy of 1 eV. But absorption is strong just above that gap, so the transition across the least direct gap doesn't describe the edge.", "Some polarisation reaches 1 per μm at 1.36 eV, and at 1.76 eV all of them do, a spread of 0.40 eV. By axis, it is first reached at 1.48 eV along a, 1.76 eV along b and 1.36 eV along c.", "Up to 8 eV, the mean ε₂, smoothed, has peaks of 6.5 at 1.5 eV, 26 at 2.6 eV and 6.5 at 6.6 eV.", "Light of 589 nm lies above the direct gap, so the index there is the real part of a complex one, which we haven't tested and which can change fast with the wavelength. The mean index rises by 1.0950 from 656 to 486 nm, for an Abbe number of 3.3, which doesn't count, since the crystal absorbs at or near those wavelengths.", "Sunlight (AM1.5G) offers 39.6 mA/cm² above the band gap of 1.21 eV, of which a film 500 nm thick on a mirror, with no reflection at its front, absorbs 34.2 by direct transitions. With only the radiative loss of a perfect absorber with that gap, a film's efficiency would be 28.6%. That is as uncertain as the absorption near the edge.", "The shift exceeds the gap that it corrects, so the strength of the absorption near the edge is uncertain. Where that absorption is strong, the index is uncertain too, even at long wavelengths. In a magnet one shift for all transitions is crude, and those within an ion's own shell, which colour many such crystals, are missing.", "The remaining notes are on the crystal's structure and ground state.", "Calculated moments can open a gap as narrow as this crystal's in one that is really a metal, as r²SCAN's do in TaSe₂, though a real gap may also be wider."]}, "run_times": {"this_property": ["HSE06 single point with band energies (10 atoms, 48 k-points, bands at 6 k-points, spin-polarised): 58 s on 16 vCPUs (AMD EPYC).", "r²SCAN single point with independent-particle optics, 2 runs (10 atoms, 300 k-points, spin-polarised): 98 s (1 k-point for the optics, 43 empty bands) and 19 min (62 empty bands) on 4 vCPUs (AMD EPYC).", "Together these used 98 vCPU-minutes."]}}